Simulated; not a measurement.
{"formula": "C10H10BaO8S2", "space_group": "C2/c", "property": "dielectric response", "method": {"name": "r²SCAN perturbation theory for the field, and r²SCAN+rVV10 finite displacements for the vibrations, at 0 K", "program": "dft"}, "notes": ["Harmonic stretches of bonds to H lie several per cent above the real ones.", "Any group that turns in the real crystal, and would add to the static permittivity, is held here in one orientation.", "The indices and the reflectance, at normal incidence, hold well below the gap and above the vibrations, and the polarisability is by Clausius and Mossotti's relation. A single permittivity is a mean over directions, and the single index and the reflectance follow from the mean electronic permittivity. The principal indices are listed lowest first, and the birefringence is their spread.", "Tensors have x along a and y in the plane of a and b, and a Born tensor is that of the atom at its site's listed position, with a row for each direction of the field. An element's sites are numbered in the structure's order.", "The listed frequencies are harmonic, at Γ and transverse, with each degenerate set given once. Stability away from Γ wasn't calculated.", "The remaining notes are on the crystal's structure and ground state.", "The gap in r²SCAN+rVV10 is typically 20 to 30% too narrow, by our tests."], "values": {"static_permittivity": 5.67, "electronic_permittivity": 2.89, "ionic_permittivity": 2.78, "refractive_index": 1.7, "principal_refractive_indices": [1.634, 1.716, 1.749], "birefringence": 0.115, "reflectance_below_the_gap": 0.067, "electronic_polarisability_Å3_per_formula_unit": 29.6, "static_permittivity_tensor": [[5.02, 0, 0.59], [0, 4.98, 0], [0.59, 0, 7.02]], "electronic_permittivity_tensor": [[3.05, 0, 0.06], [0, 2.95, 0], [0.06, 0, 2.68]], "born_charges_e": [{"site": "Ba", "mean": 3.08, "tensor": [[3.48, 0, 0], [0, 2.85, 0], [0.1, 0, 2.92]]}, {"site": "H1", "mean": 0.55, "tensor": [[0.48, -0.26, -0.17], [-0.25, 0.65, 0.29], [-0.1, 0.23, 0.52]]}, {"site": "H2", "mean": 0.57, "tensor": [[0.45, 0.21, 0.06], [0.13, 0.84, -0.05], [0.01, -0.13, 0.42]]}, {"site": "H3", "mean": 0.13, "tensor": [[0.08, -0.04, 0.03], [-0.03, 0.14, 0.04], [0.04, 0.02, 0.15]]}, {"site": "H4", "mean": 0.16, "tensor": [[0.17, -0.05, -0.04], [-0.03, 0.14, -0.05], [-0.04, -0.03, 0.17]]}, {"site": "H5", "mean": 0.11, "tensor": [[0, 0.02, 0], [0.03, 0.08, -0.04], [0.01, 0.04, 0.25]]}, {"site": "C1", "mean": -0.28, "tensor": [[-0.31, 0.02, -0.01], [0.02, -0.27, -0.07], [0.02, -0.1, -0.26]]}, {"site": "C2", "mean": -0.14, "tensor": [[-0.1, -0.09, -0.08], [0.16, -0.11, -0.01], [0.12, -0.08, -0.2]]}, {"site": "C3", "mean": -0.02, "tensor": [[0.05, 0.01, -0.01], [0.05, -0.06, -0.11], [0.02, -0.1, -0.06]]}, {"site": "C4", "mean": -0.03, "tensor": [[-0.27, -0.24, 0.14], [-0.07, 0.1, -0.07], [0.01, -0.06, 0.08]]}, {"site": "C5", "mean": -0.12, "tensor": [[-0.11, -0.08, -0.05], [-0.16, -0.07, 0.02], [-0.17, 0.03, -0.17]]}, {"site": "O1", "mean": -1.11, "tensor": [[-1.08, -0.06, 0.08], [0.07, -1.24, -0.02], [0.08, 0.09, -1.0]]}, {"site": "O2", "mean": -1.5, "tensor": [[-1.62, 0.64, -0.56], [0.58, -1.53, 0.44], [-0.5, 0.57, -1.34]]}, {"site": "O3", "mean": -1.56, "tensor": [[-1.65, 0.01, 0.77], [0.11, -1.13, -0.29], [0.52, -0.05, -1.9]]}, {"site": "O4", "mean": -1.6, "tensor": [[-1.5, -0.69, -0.19], [-0.36, -2.15, -0.44], [-0.16, -0.3, -1.14]]}, {"site": "S", "mean": 3.3, "tensor": [[3.69, 0.09, 0.03], [-0.29, 3.18, 0.37], [0.09, -0.01, 3.01]]}], "infrared_active_frequencies_cm-1": [66, 69, 78, 82, 89, 95, 107, 112, 122, 134, 153, 154, 158, 163, 181, 195, 215, 220, 235, 235, 263, 269, 319, 320, 338, 341, 357, 358, 466, 466, 482, 513, 513, 520, 535, 555, 567, 576, 589, 590, 608, 624, 671, 672, 714, 716, 774, 774, 803, 806, 809, 811, 942, 943, 1004, 1004, 1030, 1031, 1084, 1087, 1156, 1165, 1184, 1184, 1209, 1213, 1225, 1249, 1264, 1266, 1369, 1371, 1424, 1426, 1527, 1527, 1620, 1623, 1634, 1639, 3191, 3191, 3206, 3207, 3218, 3219, 3549, 3557, 3624, 3624], "permittivity_that_each_adds": [0.77, 0.01, 0.33, 0.08, 0.08, 0.02, 0.04, 0.03, 0.24, 0.35, 0.0, 0.01, 0.06, 0.04, 0.0, 0.02, 0.01, 0.03, 0.0, 0.01, 0.01, 0.0, 0.0, 0.01, 0.02, 0.0, 0.01, 0.01, 0.02, 0.01, 0.1, 0.06, 0.06, 0.0, 0.0, 0.02, 0.0, 0.0, 0.0, 0.01, 0.06, 0.0, 0.0, 0.0, 0.03, 0.0, 0.01, 0.0, 0.0, 0.0, 0.0, 0.01, 0.0, 0.0, 0.0, 0.0, 0.0, 0.05, 0.0, 0.0, 0.03, 0.05, 0.0, 0.0, 0.02, 0.0, 0.01, 0.0, 0.0, 0.0, 0.0, 0.0, 0.0, 0.0, 0.0, 0.0, 0.0, 0.0, 0.0, 0.0, 0.0, 0.0, 0.0, 0.0, 0.0, 0.0, 0.01, 0.0, 0.01, 0.0], "other_optical_frequencies_cm-1": [64, 70, 75, 77, 84, 93, 111, 111, 116, 133, 139, 152, 155, 162, 167, 200, 201, 214, 218, 260, 261, 279, 282, 314, 314, 349, 351, 458, 463, 464, 476, 504, 504, 529, 529, 544, 550, 551, 553, 582, 585, 597, 604, 658, 662, 710, 713, 751, 758, 836, 840, 846, 846, 939, 942, 1001, 1003, 1006, 1007, 1071, 1087, 1112, 1114, 1159, 1161, 1188, 1195, 1209, 1214, 1231, 1232, 1378, 1378, 1427, 1431, 1481, 1485, 1593, 1593, 1631, 1632, 1638, 1640, 3191, 3191, 3207, 3207, 3218, 3218, 3550, 3552, 3623, 3624], "highest_polar_longitudinal_frequency_cm-1": 3638}, "structure": {"cell": {"a": 22.504, "b": 5.662, "c": 10.086, "beta": 92.76}, "sites": [["Ba", "4e", 0, 0.1536, 0.25], ["H", "8f", 0.0684, 0.1153, 0.5194], ["H", "8f", 0.0559, 0.3447, 0.5983], ["H", "8f", 0.1556, -0.0056, 0.0963], ["H", "8f", 0.1621, 0.3221, 0.3135], ["H", "8f", 0.2302, 0.2628, 0.702], ["C", "8f", 0.177, 0.3757, 0.9366], ["C", "8f", 0.1949, 0.4334, 0.3647], ["C", "8f", 0.2022, 0.0307, 0.0837], ["C", "8f", 0.2189, 0.2253, 0.0057], ["C", "8f", 0.2441, 0.1127, 0.6449], ["O", "8f", 0.0425, 0.1832, 0.5839], ["O", "8f", 0.0701, 0.4849, 0.8484], ["O", "8f", 0.0825, 0.3353, 0.0746], ["O", "8f", 0.0937, 0.0692, 0.8876], ["S", "8f", 0.0997, 0.3136, 0.9364]], "relaxed_in": "r²SCAN+rVV10", "starting_structure": "a measured one from the Crystallography Open Database"}, "ground_state": {"method": "r²SCAN+rVV10", "program": "dft", "energy_above_hull_meV_per_atom": 160, "magnetic_order": "none"}, "notes_on_the_results": {"notes": ["Of the 2.78 that the ions add to the mean permittivity, 0.77 comes from the vibration at 66 cm⁻¹ (kinetic energy 62% O and 25% C), 0.35 from that at 134 cm⁻¹ (54% Ba and 29% O) and 0.33 from that at 78 cm⁻¹ (46% Ba, 36% C and 12% O). The polar vibrations' mean frequency, weighted by what each adds and taken over inverse squares, is 95 cm⁻¹.", "The lowest optical vibration's kinetic energy is 59% Ba and 37% O, and the highest one's 93% H.", "The structure's symmetry forbids piezoelectricity."], "on_the_method": {"known_error": "In our tests against measurements, in r²SCAN, electronic permittivities of main-group and closed-shell compounds were typically 4% too high (65 crystals), and static ones under 20 were 4% off (85, mostly measured at room temperature), but no tested crystal was molecular or hydrogen-bonded."}}, "run_times": {"this_property": ["r²SCAN+rVV10 finite-difference Γ-point phonons with their ground state (62 atoms, 16 k-points): 22 min on 16 vCPUs (Intel Xeon).", "r²SCAN DFPT permittivity and Born charges with their ground state (62 atoms, 16 k-points, further k-points of its own for the field's response): 53 s on 16 vCPUs (Intel Xeon).", "Together these used 6.0 vCPU-hours."]}}